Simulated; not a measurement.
{"series": "on β-Si₃N₄(0001) with 6.0 NH₂ and 6.0 NH per nm²: AsL₃ binds at N–H and loses L as HL", "what_changes": "the ligand L", "about": "These values are gathered from the members' own records, and the series may have further members that aren't given here. A pair of members is compared in the methods that have both. The methods disagree on it if two put it in opposite orders, each by more than any stated margin, and it's otherwise too close to tell if one is within that margin. Signs are counted likewise. A percentage is null where the mean size is within the margin. Agreement between methods doesn't show that they're right.", "quantities": [{"quantity": "the barrier from the lowest earlier minimum on the surface to the saddle, in eV", "methods_and_checks": ["Plane-wave PAW DFT on slabs in VASP 6.6.1, with no zero-point terms. A learned potential proposed the structures, r²SCAN+rVV10 converged them, and any other method is a single point on those. This sort of step missed our check against measurements. Against 4 measured apparent activation energies, of silanes with silica's OH and of water with Al–CH₃, with zero-point terms added, r²SCAN+rVV10 was off by 0.27 eV on average (31% of their mean size), and too low in 2. On the same structures the error was 0.26 eV (30%) in HSE06-D3(BJ), 0.28 eV (33%) in rev-vdW-DF2, 0.48 eV (56%) in RPBE. Of 5 differences over 0.3 eV between those cases, r²SCAN+rVV10 had the right sign in 3, and was off by 0.45 eV (55%) on average. One reference was measured in supercritical CO₂, and one is our slope through two measured rates. No barrier of a metal precursor, or on a nitride, was checked. As a rough test of energies, one molecule's ligand exchanges in r²SCAN+rVV10 released this share of a whole cycle's measured heat, which includes the film's condensation: 72% for Al₂O₃. These checks, and any counts of repeated searches, are from calculations in our DFT code, another code. On our DFT code's structures for 81 cases, VASP's barriers and energies differed from that code's by a mean 0.016 eV in r²SCAN+rVV10 (1.4% of their mean size), by 0.009 eV or less in HSE06-D3(BJ) and RPBE (under 1%), and by 0.031 eV in rev-vdW-DF2 (3%). In the 38 quickest of 64 cases that were repeated whole, r²SCAN+rVV10's values differed by a median 0.013 eV (1%). But three of those searches ended with another path or site, and had values up to fourfold, or 1.5 eV, apart. RPBE has no dispersion term, so can put a state that dispersion binds, as it does a large adsorbed molecule, far too high. The methods' agreement is therefore also counted without it. A value “on a cluster” is a hybrid's on the slab, corrected to the named method on a cluster that is cut from it, and so isn't independent of that hybrid's."], "members": [{"member": "Cl", "note": "Its own record lists a doubt. Its saddle is very loose, or another motion's.", "r²SCAN+rVV10": 1.01, "CCSD(T) on a cluster": 0.98, "HSE06-D3(BJ)": 0.94, "rev-vdW-DF2": 1.04, "RPBE": 1.19, "ωB97M-V on a cluster": 1.02}, {"member": "NMe₂", "note": "Its own record lists a doubt.", "r²SCAN+rVV10": 1.31, "HSE06-D3(BJ)": 1.39, "rev-vdW-DF2": 1.18, "RPBE": 1.49, "ωB97M-V on a cluster": 1.48}], "agreement": {"margin": 0.03, "all methods but CCSD(T) on a cluster and RPBE and ωB97M-V on a cluster": {"on_each_member's_sign": {"agree": 2, "disagree": 0}, "on_each_pair's_order": {"agree": 1, "disagree": 0}}, "all methods": {"on_each_member's_sign": {"agree": 2, "disagree": 0}, "on_each_pair's_order": {"agree": 1, "disagree": 0}}, "HSE06-D3(BJ) against r²SCAN+rVV10": {"on_each_member's_sign": {"agree": 2, "disagree": 0}, "on_each_pair's_order": {"agree": 1, "disagree": 0}, "mean_difference": 0.005, "mean_absolute_difference_as_percent_of_the_mean_size": 6.5, "mean_absolute_difference_in_changes_between_members_as_percent_of_their_mean_size": 50.0}, "rev-vdW-DF2 against r²SCAN+rVV10": {"on_each_member's_sign": {"agree": 2, "disagree": 0}, "on_each_pair's_order": {"agree": 1, "disagree": 0}, "mean_difference": -0.05, "mean_absolute_difference_as_percent_of_the_mean_size": 6.9, "mean_absolute_difference_in_changes_between_members_as_percent_of_their_mean_size": 53.3}, "RPBE against r²SCAN+rVV10": {"on_each_member's_sign": {"agree": 2, "disagree": 0}, "on_each_pair's_order": {"agree": 1, "disagree": 0}, "mean_difference": 0.18, "mean_absolute_difference_as_percent_of_the_mean_size": 15.5, "mean_absolute_difference_in_changes_between_members_as_percent_of_their_mean_size": 0.0}, "ωB97M-V on a cluster against r²SCAN+rVV10": {"on_each_member's_sign": {"agree": 2, "disagree": 0}, "on_each_pair's_order": {"agree": 1, "disagree": 0}, "mean_difference": 0.09, "mean_absolute_difference_as_percent_of_the_mean_size": 7.8, "mean_absolute_difference_in_changes_between_members_as_percent_of_their_mean_size": 53.3}}}, {"quantity": "the largest rise on the whole way from the reactants to the products, any desorption included, in eV", "methods_and_checks": ["Plane-wave PAW DFT on slabs in VASP 6.6.1, with no zero-point terms. A learned potential proposed the structures, r²SCAN+rVV10 converged them, and any other method is a single point on those. This sort of step missed our check against measurements. Against 4 measured apparent activation energies, of silanes with silica's OH and of water with Al–CH₃, with zero-point terms added, r²SCAN+rVV10 was off by 0.27 eV on average (31% of their mean size), and too low in 2. On the same structures the error was 0.26 eV (30%) in HSE06-D3(BJ), 0.28 eV (33%) in rev-vdW-DF2, 0.48 eV (56%) in RPBE. Of 5 differences over 0.3 eV between those cases, r²SCAN+rVV10 had the right sign in 3, and was off by 0.45 eV (55%) on average. One reference was measured in supercritical CO₂, and one is our slope through two measured rates. No barrier of a metal precursor, or on a nitride, was checked. As a rough test of energies, one molecule's ligand exchanges in r²SCAN+rVV10 released this share of a whole cycle's measured heat, which includes the film's condensation: 72% for Al₂O₃. These checks, and any counts of repeated searches, are from calculations in our DFT code, another code. On our DFT code's structures for 81 cases, VASP's barriers and energies differed from that code's by a mean 0.016 eV in r²SCAN+rVV10 (1.4% of their mean size), by 0.009 eV or less in HSE06-D3(BJ) and RPBE (under 1%), and by 0.031 eV in rev-vdW-DF2 (3%). In the 38 quickest of 64 cases that were repeated whole, r²SCAN+rVV10's values differed by a median 0.013 eV (1%). But three of those searches ended with another path or site, and had values up to fourfold, or 1.5 eV, apart. RPBE has no dispersion term, so can put a state that dispersion binds, as it does a large adsorbed molecule, far too high. The methods' agreement is therefore also counted without it. A value “on a cluster” is a hybrid's on the slab, corrected to the named method on a cluster that is cut from it, and so isn't independent of that hybrid's."], "members": [{"member": "Cl", "note": "Its own record lists a doubt. Its saddle is very loose, or another motion's.", "r²SCAN+rVV10": 1.01, "CCSD(T) on a cluster": 0.98, "HSE06-D3(BJ)": 0.94, "rev-vdW-DF2": 1.04, "RPBE": 1.23, "ωB97M-V on a cluster": 1.02}, {"member": "NMe₂", "note": "Its own record lists a doubt.", "r²SCAN+rVV10": 1.31, "HSE06-D3(BJ)": 1.39, "rev-vdW-DF2": 1.18, "RPBE": 2.02, "ωB97M-V on a cluster": 1.48}], "agreement": {"margin": 0.03, "all methods but CCSD(T) on a cluster and RPBE and ωB97M-V on a cluster": {"on_each_member's_sign": {"agree": 2, "disagree": 0}, "on_each_pair's_order": {"agree": 1, "disagree": 0}}, "all methods": {"on_each_member's_sign": {"agree": 2, "disagree": 0}, "on_each_pair's_order": {"agree": 1, "disagree": 0}}, "HSE06-D3(BJ) against r²SCAN+rVV10": {"on_each_member's_sign": {"agree": 2, "disagree": 0}, "on_each_pair's_order": {"agree": 1, "disagree": 0}, "mean_difference": 0.005, "mean_absolute_difference_as_percent_of_the_mean_size": 6.5, "mean_absolute_difference_in_changes_between_members_as_percent_of_their_mean_size": 50.0}, "rev-vdW-DF2 against r²SCAN+rVV10": {"on_each_member's_sign": {"agree": 2, "disagree": 0}, "on_each_pair's_order": {"agree": 1, "disagree": 0}, "mean_difference": -0.05, "mean_absolute_difference_as_percent_of_the_mean_size": 6.9, "mean_absolute_difference_in_changes_between_members_as_percent_of_their_mean_size": 53.3}, "RPBE against r²SCAN+rVV10": {"on_each_member's_sign": {"agree": 2, "disagree": 0}, "on_each_pair's_order": {"agree": 1, "disagree": 0}, "mean_difference": 0.465, "mean_absolute_difference_as_percent_of_the_mean_size": 40.1, "mean_absolute_difference_in_changes_between_members_as_percent_of_their_mean_size": 163.3}, "ωB97M-V on a cluster against r²SCAN+rVV10": {"on_each_member's_sign": {"agree": 2, "disagree": 0}, "on_each_pair's_order": {"agree": 1, "disagree": 0}, "mean_difference": 0.09, "mean_absolute_difference_as_percent_of_the_mean_size": 7.8, "mean_absolute_difference_in_changes_between_members_as_percent_of_their_mean_size": 53.3}}}, {"quantity": "the saddle's energy from the gas, in eV", "methods_and_checks": ["Plane-wave PAW DFT on slabs in VASP 6.6.1, with no zero-point terms. A learned potential proposed the structures, r²SCAN+rVV10 converged them, and any other method is a single point on those. This sort of step missed our check against measurements. Against 4 measured apparent activation energies, of silanes with silica's OH and of water with Al–CH₃, with zero-point terms added, r²SCAN+rVV10 was off by 0.27 eV on average (31% of their mean size), and too low in 2. On the same structures the error was 0.26 eV (30%) in HSE06-D3(BJ), 0.28 eV (33%) in rev-vdW-DF2, 0.48 eV (56%) in RPBE. Of 5 differences over 0.3 eV between those cases, r²SCAN+rVV10 had the right sign in 3, and was off by 0.45 eV (55%) on average. One reference was measured in supercritical CO₂, and one is our slope through two measured rates. No barrier of a metal precursor, or on a nitride, was checked. As a rough test of energies, one molecule's ligand exchanges in r²SCAN+rVV10 released this share of a whole cycle's measured heat, which includes the film's condensation: 72% for Al₂O₃. These checks, and any counts of repeated searches, are from calculations in our DFT code, another code. On our DFT code's structures for 81 cases, VASP's barriers and energies differed from that code's by a mean 0.016 eV in r²SCAN+rVV10 (1.4% of their mean size), by 0.009 eV or less in HSE06-D3(BJ) and RPBE (under 1%), and by 0.031 eV in rev-vdW-DF2 (3%). In the 38 quickest of 64 cases that were repeated whole, r²SCAN+rVV10's values differed by a median 0.013 eV (1%). But three of those searches ended with another path or site, and had values up to fourfold, or 1.5 eV, apart. RPBE has no dispersion term, so can put a state that dispersion binds, as it does a large adsorbed molecule, far too high. The methods' agreement is therefore also counted without it. A value “on a cluster” is a hybrid's on the slab, corrected to the named method on a cluster that is cut from it, and so isn't independent of that hybrid's."], "members": [{"member": "Cl", "note": "Its own record lists a doubt. Its saddle is very loose, or another motion's.", "r²SCAN+rVV10": -0.1, "CCSD(T) on a cluster": -0.12, "HSE06-D3(BJ)": -0.24, "rev-vdW-DF2": 0.02, "RPBE": 1.23, "ωB97M-V on a cluster": -0.11}, {"member": "NMe₂", "note": "Its own record lists a doubt.", "r²SCAN+rVV10": 0.66, "HSE06-D3(BJ)": 0.67, "rev-vdW-DF2": 0.65, "RPBE": 2.0, "ωB97M-V on a cluster": 0.78}], "agreement": {"margin": 0.03, "all methods but CCSD(T) on a cluster and RPBE and ωB97M-V on a cluster": {"on_each_member's_sign": {"agree": 1, "disagree": 0, "too_close_to_tell": 1}, "on_each_pair's_order": {"agree": 1, "disagree": 0}}, "all methods": {"on_each_member's_sign": {"agree": 1, "disagree": 1}, "on_each_pair's_order": {"agree": 1, "disagree": 0}}, "HSE06-D3(BJ) against r²SCAN+rVV10": {"on_each_member's_sign": {"agree": 2, "disagree": 0}, "on_each_pair's_order": {"agree": 1, "disagree": 0}, "mean_difference": -0.065, "mean_absolute_difference_as_percent_of_the_mean_size": 19.7, "mean_absolute_difference_in_changes_between_members_as_percent_of_their_mean_size": 19.7}, "rev-vdW-DF2 against r²SCAN+rVV10": {"on_each_member's_sign": {"agree": 1, "disagree": 0, "too_close_to_tell": 1}, "on_each_pair's_order": {"agree": 1, "disagree": 0}, "mean_difference": 0.055, "mean_absolute_difference_as_percent_of_the_mean_size": 17.1, "mean_absolute_difference_in_changes_between_members_as_percent_of_their_mean_size": 17.1}, "RPBE against r²SCAN+rVV10": {"on_each_member's_sign": {"agree": 1, "disagree": 1}, "on_each_pair's_order": {"agree": 1, "disagree": 0}, "mean_difference": 1.33, "mean_absolute_difference_as_percent_of_the_mean_size": 351.3, "mean_absolute_difference_in_changes_between_members_as_percent_of_their_mean_size": 1.3}, "ωB97M-V on a cluster against r²SCAN+rVV10": {"on_each_member's_sign": {"agree": 2, "disagree": 0}, "on_each_pair's_order": {"agree": 1, "disagree": 0}, "mean_difference": 0.055, "mean_absolute_difference_as_percent_of_the_mean_size": 17.1, "mean_absolute_difference_in_changes_between_members_as_percent_of_their_mean_size": 17.1}}}, {"quantity": "the adsorption energy, in eV", "methods_and_checks": ["Plane-wave PAW DFT on slabs in VASP 6.6.1, with no zero-point terms. A learned potential proposed the structures, r²SCAN+rVV10 converged them, and any other method is a single point on those. This sort of step missed our check against measurements. Against 4 measured apparent activation energies, of silanes with silica's OH and of water with Al–CH₃, with zero-point terms added, r²SCAN+rVV10 was off by 0.27 eV on average (31% of their mean size), and too low in 2. On the same structures the error was 0.26 eV (30%) in HSE06-D3(BJ), 0.28 eV (33%) in rev-vdW-DF2, 0.48 eV (56%) in RPBE. Of 5 differences over 0.3 eV between those cases, r²SCAN+rVV10 had the right sign in 3, and was off by 0.45 eV (55%) on average. One reference was measured in supercritical CO₂, and one is our slope through two measured rates. No barrier of a metal precursor, or on a nitride, was checked. As a rough test of energies, one molecule's ligand exchanges in r²SCAN+rVV10 released this share of a whole cycle's measured heat, which includes the film's condensation: 72% for Al₂O₃. These checks, and any counts of repeated searches, are from calculations in our DFT code, another code. On our DFT code's structures for 81 cases, VASP's barriers and energies differed from that code's by a mean 0.016 eV in r²SCAN+rVV10 (1.4% of their mean size), by 0.009 eV or less in HSE06-D3(BJ) and RPBE (under 1%), and by 0.031 eV in rev-vdW-DF2 (3%). In the 38 quickest of 64 cases that were repeated whole, r²SCAN+rVV10's values differed by a median 0.013 eV (1%). But three of those searches ended with another path or site, and had values up to fourfold, or 1.5 eV, apart. RPBE has no dispersion term, so can put a state that dispersion binds, as it does a large adsorbed molecule, far too high. The methods' agreement is therefore also counted without it. A value “on a cluster” is a hybrid's on the slab, corrected to the named method on a cluster that is cut from it, and so isn't independent of that hybrid's."], "members": [{"member": "Cl", "note": "Its own record lists a doubt.", "r²SCAN+rVV10": -1.11, "CCSD(T) on a cluster": -1.1, "HSE06-D3(BJ)": -1.18, "rev-vdW-DF2": -1.02, "RPBE": 0.05, "ωB97M-V on a cluster": -1.14}, {"member": "NMe₂", "note": "Its own record lists a doubt.", "r²SCAN+rVV10": -0.65, "HSE06-D3(BJ)": -0.72, "rev-vdW-DF2": -0.53, "RPBE": 0.5, "ωB97M-V on a cluster": -0.69}], "agreement": {"margin": 0.03, "all methods but CCSD(T) on a cluster and RPBE and ωB97M-V on a cluster": {"on_each_member's_sign": {"agree": 2, "disagree": 0}, "on_each_pair's_order": {"agree": 1, "disagree": 0}}, "all methods": {"on_each_member's_sign": {"agree": 0, "disagree": 2}, "on_each_pair's_order": {"agree": 1, "disagree": 0}}, "HSE06-D3(BJ) against r²SCAN+rVV10": {"on_each_member's_sign": {"agree": 2, "disagree": 0}, "on_each_pair's_order": {"agree": 1, "disagree": 0}, "mean_difference": -0.07, "mean_absolute_difference_as_percent_of_the_mean_size": 8.0, "mean_absolute_difference_in_changes_between_members_as_percent_of_their_mean_size": 0.0}, "rev-vdW-DF2 against r²SCAN+rVV10": {"on_each_member's_sign": {"agree": 2, "disagree": 0}, "on_each_pair's_order": {"agree": 1, "disagree": 0}, "mean_difference": 0.105, "mean_absolute_difference_as_percent_of_the_mean_size": 11.9, "mean_absolute_difference_in_changes_between_members_as_percent_of_their_mean_size": 6.5}, "RPBE against r²SCAN+rVV10": {"on_each_member's_sign": {"agree": 0, "disagree": 2}, "on_each_pair's_order": {"agree": 1, "disagree": 0}, "mean_difference": 1.16, "mean_absolute_difference_as_percent_of_the_mean_size": 131.2, "mean_absolute_difference_in_changes_between_members_as_percent_of_their_mean_size": 2.2}, "ωB97M-V on a cluster against r²SCAN+rVV10": {"on_each_member's_sign": {"agree": 2, "disagree": 0}, "on_each_pair's_order": {"agree": 1, "disagree": 0}, "mean_difference": -0.035, "mean_absolute_difference_as_percent_of_the_mean_size": 4.0, "mean_absolute_difference_in_changes_between_members_as_percent_of_their_mean_size": 2.2}}}, {"quantity": "the reaction energy, in eV", "methods_and_checks": ["Plane-wave PAW DFT on slabs in VASP 6.6.1, with no zero-point terms. A learned potential proposed the structures, r²SCAN+rVV10 converged them, and any other method is a single point on those. This sort of step missed our check against measurements. Against 4 measured apparent activation energies, of silanes with silica's OH and of water with Al–CH₃, with zero-point terms added, r²SCAN+rVV10 was off by 0.27 eV on average (31% of their mean size), and too low in 2. On the same structures the error was 0.26 eV (30%) in HSE06-D3(BJ), 0.28 eV (33%) in rev-vdW-DF2, 0.48 eV (56%) in RPBE. Of 5 differences over 0.3 eV between those cases, r²SCAN+rVV10 had the right sign in 3, and was off by 0.45 eV (55%) on average. One reference was measured in supercritical CO₂, and one is our slope through two measured rates. No barrier of a metal precursor, or on a nitride, was checked. As a rough test of energies, one molecule's ligand exchanges in r²SCAN+rVV10 released this share of a whole cycle's measured heat, which includes the film's condensation: 72% for Al₂O₃. These checks, and any counts of repeated searches, are from calculations in our DFT code, another code. On our DFT code's structures for 81 cases, VASP's barriers and energies differed from that code's by a mean 0.016 eV in r²SCAN+rVV10 (1.4% of their mean size), by 0.009 eV or less in HSE06-D3(BJ) and RPBE (under 1%), and by 0.031 eV in rev-vdW-DF2 (3%). In the 38 quickest of 64 cases that were repeated whole, r²SCAN+rVV10's values differed by a median 0.013 eV (1%). But three of those searches ended with another path or site, and had values up to fourfold, or 1.5 eV, apart. RPBE has no dispersion term, so can put a state that dispersion binds, as it does a large adsorbed molecule, far too high. The methods' agreement is therefore also counted without it. A value “on a cluster” is a hybrid's on the slab, corrected to the named method on a cluster that is cut from it, and so isn't independent of that hybrid's."], "members": [{"member": "Cl", "note": "Its own record lists a doubt.", "r²SCAN+rVV10": -0.1, "CCSD(T) on a cluster": -0.33, "HSE06-D3(BJ)": -0.26, "rev-vdW-DF2": -0.05, "RPBE": 0.43, "ωB97M-V on a cluster": -0.26}, {"member": "NMe₂", "note": "Its own record lists a doubt.", "r²SCAN+rVV10": -0.48, "HSE06-D3(BJ)": -0.63, "rev-vdW-DF2": -0.39, "RPBE": 0.28, "ωB97M-V on a cluster": -0.62}], "agreement": {"margin": 0.03, "all methods but CCSD(T) on a cluster and RPBE and ωB97M-V on a cluster": {"on_each_member's_sign": {"agree": 2, "disagree": 0}, "on_each_pair's_order": {"agree": 1, "disagree": 0}}, "all methods": {"on_each_member's_sign": {"agree": 0, "disagree": 2}, "on_each_pair's_order": {"agree": 1, "disagree": 0}}, "HSE06-D3(BJ) against r²SCAN+rVV10": {"on_each_member's_sign": {"agree": 2, "disagree": 0}, "on_each_pair's_order": {"agree": 1, "disagree": 0}, "mean_difference": -0.155, "mean_absolute_difference_as_percent_of_the_mean_size": 53.4, "mean_absolute_difference_in_changes_between_members_as_percent_of_their_mean_size": 2.6}, "rev-vdW-DF2 against r²SCAN+rVV10": {"on_each_member's_sign": {"agree": 2, "disagree": 0}, "on_each_pair's_order": {"agree": 1, "disagree": 0}, "mean_difference": 0.07, "mean_absolute_difference_as_percent_of_the_mean_size": 24.1, "mean_absolute_difference_in_changes_between_members_as_percent_of_their_mean_size": 10.5}, "RPBE against r²SCAN+rVV10": {"on_each_member's_sign": {"agree": 0, "disagree": 2}, "on_each_pair's_order": {"agree": 1, "disagree": 0}, "mean_difference": 0.645, "mean_absolute_difference_as_percent_of_the_mean_size": 222.4, "mean_absolute_difference_in_changes_between_members_as_percent_of_their_mean_size": 60.5}, "ωB97M-V on a cluster against r²SCAN+rVV10": {"on_each_member's_sign": {"agree": 2, "disagree": 0}, "on_each_pair's_order": {"agree": 1, "disagree": 0}, "mean_difference": -0.15, "mean_absolute_difference_as_percent_of_the_mean_size": 51.7, "mean_absolute_difference_in_changes_between_members_as_percent_of_their_mean_size": 5.3}}}]}